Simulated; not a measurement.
{"formula": "YAg2SnSe4", "space_group": "P2/m", "property": "optical response and colour of a metal", "method": {"name": "r²SCAN", "program": "dft", "known_error": "In our tests on 21 metals, its reflectance near 633 nm missed the measured one by 4 percentage points in the median, but by 19 to 28 in copper, TiN and AuAl₂, and in an earlier test by 38 in VN."}, "notes": ["The spectrum is that of independent particles, without local fields or spin–orbit coupling. The free electrons' damping isn't calculated, but taken as 0.1 eV. The transitions between bands are smeared by 0.1 eV, and their lifetimes, which would smooth peaks and dips, are left out.", "A reflectance is a flat surface's at normal incidence, and the colour is that of its mirror reflection in daylight. They and ε are means over polarisations. The film is free-standing and has that mean ε, and the sunlight is AM1.5G. The sphere is far smaller than the wavelength, and a value for a range is a mean over photon energy. The dip is the lowest clear local minimum from 390 to 750 nm, and its place is only rough.", "r²SCAN puts the filled d bands of Ag too high, so any transitions from them begin too low, in a true metal by some tenths of an eV.", "The lowest plasmon is taken as the first energy at which ε₁ rises through zero with an ε₂ under 2, or under 5 if that zero is sharp. The strongest peak of energy loss can lie far higher. Over 8 eV ε₁ often grazes zero, so the plasmon can be many eV wide, and another zero could have counted. Its energy hasn't been tested against measurement."], "structure": {"cell": {"a": 6.904, "b": 4.091, "c": 7.141, "beta": 110.16}, "sites": [["Ag", "1a", 0, 0, 0], ["Ag", "1f", 0, 0.5, 0.5], ["Y", "1e", 0.5, 0.5, 0], ["Sn", "1g", 0.5, 0, 0.5], ["Se", "2m", 0.2529, 0, 0.7489], ["Se", "2n", 0.2465, 0.5, 0.248]], "relaxed_in": "r²SCAN", "starting_structure": "a calculated one from the Alexandria database"}, "values": {"unscreened_plasma_energy_of_free_electrons_eV": 3.16, "least_unscreened_plasma_energy_over_polarisations_eV": 2.58, "polarisation_of_plasmon_and_onset": "in the direction in which the crystal conducts best", "lowest_plasmon_eV": 14.78, "interband_onset_eV": 0.68, "reflectance_percent": {"450 nm": 33, "550 nm": 27, "633 nm": 33, "650 nm": 35}, "permittivity_at_633_nm": {"ε1": 5.8, "ε2": 8.2}, "dip_in_reflectance": {"wavelength_nm": 570, "reflectance_percent": 26}, "interband_ε2": {"0.5 eV": 0.06, "0.75 eV": 1.4, "1 eV": 2.4, "1.25 eV": 2.6, "1.5 eV": 3.9, "2 eV": 7.0, "3 eV": 9.4, "5 eV": 10}, "colour_CIELAB": {"L*": 60, "a*": 6, "b*": -7, "C*": 10}, "sunlight_absorbed_by_an_opaque_piece_percent": 67, "daylight_through_a_10_nm_film_percent": 56, "width_of_hyperbolic_range_eV": 0.07, "absorption_of_a_small_sphere_in_water_um2_per_um3": {"400 to 700 nm": 8.3, "700 to 1350 nm": 5.3}, "mean_interband_ε2_from_800_to_2500_nm": 2.1}, "ground_state": {"method": "r²SCAN", "program": "dft", "energy_above_hull_meV_per_atom": 34, "magnetic_order": "none"}, "notes_on_the_results": {"notes": ["The free electrons' plasma energy is 3.16 eV (3.7 at 3° from c, 3.1 along b and 2.6 nearly perpendicular to the bc plane). The plasmon is given for light polarised in the direction in which the crystal conducts best. That polarisation's ε₁ first rises through zero at 1.05 eV, but with an ε₂ of 4.1 that is too damped to count as a plasmon. With such a loss a zero counts only if its width is under a fifth of its energy, and this one's width is 0.39 eV. The lowest zero that is sharp, or has little loss, is the plasmon at 14.78 eV.", "Up to 8 eV, the mean ε₂ of the transitions between bands has local peaks of 9.5 at 1.9 eV and 13 at 4.0 eV. For light polarised in the direction in which the crystal conducts best, the ε₂ of the transitions between bands first reaches 1 at 0.68 eV. A clear window, in which it stays under 1 just above the plasmon, is looked for only where the plasmon lies under 5 eV.", "At 633 nm, depending on the polarisation, the reflectance runs from 30 to 37%, a contrast of 6 points by the unrounded values.", "Between 0.5 and 5 eV, a small sphere of it in water absorbs with its most prominent peak at 0.66 eV, where its cross-section for each volume is 12 μm² per μm³ and ε is −2.8 + 2.6i for the polarisation that absorbs most. By 5 eV that cross-section has risen further, to 44. The sphere's plasmon needs ε₁ near −3.5 and a small ε₂.", "From 0.79 eV to 0.86 eV the crystal is hyperbolic: ε₁ is negative for one polarisation and positive for another, and in both larger in size than ε₂. The loss matters least at 0.82 eV, where ε is −6.5 + 4.7i at 3° from c and 2.7 + 1.8i nearly perpendicular to the bc plane. Its lower end is set by the positive ε₁, and just beyond it ε is 1.6 + 1.9i nearly perpendicular to the bc plane. Its upper end is set by the negative ε₁, and just beyond it ε is −4.6 + 4.6i at 3° from c."]}, "run_times": {"this_property": ["r²SCAN single point with independent-particle optics (8 atoms, 336 k-points, 168-point k-mesh for the optics, 123 bands, k·p interpolation between the k-points): 81 s on 4 vCPUs (AMD EPYC)."]}}